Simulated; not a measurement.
{"formula": "MgV2Pd9", "space_group": "P4/mmm", "property": "plasma frequency and Fermi velocity", "method": {"name": "r²SCAN", "program": "The DFT code and BoltzTraP2 26.3.1", "known_error": "In our tests on 28 metals, its plasma frequencies missed the measured ones by 13% in the median and were mostly too high, most of all in the magnets Fe and FeSn, at 1.7 and 2.6 times the measured."}, "notes": ["BoltzTraP2 interpolated the bands from 2669 irreducible k-points. The sums over the Fermi surface are at 300 K, without spin–orbit coupling. The plasma frequency is Drude's, unscreened. All electrons are taken to have one mean free path λ, which isn't calculated. Correlations that make electrons heavier are left out.", "These are the figures of the magnetic order that is given, and can change much with that order.", "The remaining notes are on the crystal's structure and ground state.", "r²SCAN can give a metal moments that are too large, or that the real one lacks, and can choose the wrong order."], "structure": {"cell": {"a": 3.876, "c": 11.778}, "sites": [["Mg", "1a", 0, 0, 0], ["V", "2g", 0, 0, 0.3294], ["Pd", "1c", 0.5, 0.5, 0], ["Pd", "2e", 0, 0.5, 0.5], ["Pd", "2h", 0.5, 0.5, 0.337], ["Pd", "4i", 0, 0.5, 0.1739]], "relaxed_in": "r²SCAN", "starting_structure": "a calculated one from the Alexandria database"}, "values": {"plasma_frequency_eV": 3.27, "rms_fermi_velocity_1e5_m_per_s": 2.65, "resistivity_times_mean_free_path_1e-16_ohm_m2": 13.7, "lowest_plasma_frequency_eV": 1.92, "highest_plasma_frequency_eV": 3.76, "resistivity_times_mean_free_path_along_best_axis_1e-16_ohm_m2": 10.8, "resistivity_times_mean_free_path_along_worst_axis_1e-16_ohm_m2": 29.4}, "ground_state": {"method": "r²SCAN", "program": "dft", "energy_above_hull_meV_per_atom": 2, "magnetic_order": "antiferromagnetic"}, "notes_on_the_results": {"notes": ["The plasma frequency is 3.76 eV in the ab plane and 1.92 along c, with a root mean square of 3.27. On their own k-mesh, these sums have 0.86 states per eV and atom at the Fermi level.", "The resistivity times λ is 10.8 × 10⁻¹⁶ Ω m² in the ab plane and 29.4 along c, with a harmonic mean of 13.7."]}, "run_times": {"this_property": ["r²SCAN single point with band energies, 33 runs (24 atoms, 243 k-points, spin-polarised): from 68 s (bands at 65 k-points) to 5.7 min (bands at 205 k-points) on 16 vCPUs (AMD EPYC), summing to 69 min.", "BoltzTraP2, band interpolation and Boltzmann transport, 6 runs (24 atoms, 38 bands): from 6 s (30 irreducible k-points) to 93 s (2,669 irreducible k-points) on 4 vCPUs (AMD EPYC), summing to 2.4 min.", "Together these used 19 vCPU-hours."]}}